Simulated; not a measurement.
{"formula": "TaNb14Ga", "space_group": "P4/mmm", "property": "optical response and colour of a metal", "method": {"name": "r²SCAN", "program": "dft", "known_error": "In our tests on 21 metals, its reflectance near 633 nm missed the measured one by 4 percentage points in the median, but by 19 to 28 in copper, TiN and AuAl₂, and in an earlier test by 38 in VN."}, "notes": ["The spectrum is that of independent particles, without local fields or spin–orbit coupling. The free electrons' damping isn't calculated, but taken as 0.1 eV. The transitions between bands are smeared by 0.1 eV, and their lifetimes, which would smooth peaks and dips, are left out.", "A reflectance is a flat surface's at normal incidence, and the colour is that of its mirror reflection in daylight. They and ε are means over polarisations. The film is free-standing and has that mean ε, and the sunlight is AM1.5G. The sphere is far smaller than the wavelength, and a value for a range is a mean over photon energy.", "The lowest plasmon is taken as the first energy at which ε₁ rises through zero with an ε₂ under 2, or under 5 if that zero is sharp. The strongest peak of energy loss can lie far higher. Over 8 eV ε₁ often grazes zero, so the plasmon can be many eV wide, and another zero could have counted. Its energy hasn't been tested against measurement."], "values": {"unscreened_plasma_energy_of_free_electrons_eV": 5.57, "polarisation_of_plasmon_and_onset": "none, as they are those of the mean ε", "lowest_plasmon_eV": 11.69, "interband_onset_eV": null, "reflectance_percent": {"450 nm": 53, "550 nm": 58, "633 nm": 67, "650 nm": 67}, "permittivity_at_633_nm": {"ε1": -12, "ε2": 22}, "interband_ε2": {"0.5 eV": 99, "0.75 eV": 67, "1 eV": 53, "1.25 eV": 38, "1.5 eV": 31, "2 eV": 20, "3 eV": 18, "5 eV": 18}, "plasmonic_quality_−ε1/ε2_at_633_nm": 0.53, "colour_CIELAB": {"L*": 81, "a*": 5, "b*": 6, "C*": 8}, "sunlight_absorbed_by_an_opaque_piece_percent": 31, "daylight_through_a_10_nm_film_percent": 23, "width_of_hyperbolic_range_eV": 0.0, "absorption_of_a_small_sphere_in_water_um2_per_um3": {"400 to 700 nm": 14, "700 to 1350 nm": 3.2}, "mean_interband_ε2_from_800_to_2500_nm": 54}, "structure": {"cell": {"a": 6.589, "c": 6.59}, "sites": [["Ta", "1a", 0, 0, 0], ["Nb", "1b", 0, 0, 0.5], ["Nb", "1d", 0.5, 0.5, 0.5], ["Nb", "2e", 0, 0.5, 0.5], ["Nb", "2f", 0, 0.5, 0], ["Nb", "8r", 0.2482, 0.2482, 0.2525], ["Ga", "1c", 0.5, 0.5, 0]], "relaxed_in": "r²SCAN", "starting_structure": "a calculated one from the Alexandria database"}, "ground_state": {"method": "r²SCAN", "program": "dft", "energy_above_hull_meV_per_atom": 31, "magnetic_order": "none"}, "notes_on_the_results": {"notes": ["The free electrons' plasma energy is 5.57 eV (5.5 across c and 5.6 along c). The mean ε₁ first rises through zero at 4.02 eV, but with an ε₂ of 16 that is too damped to count as a plasmon. The lowest zero that is sharp, or has little loss, is the plasmon at 11.69 eV.", "Up to 8 eV, the mean ε₂ of the transitions between bands has a local peak of 19 at 4.6 eV. It is already over 1 at 0.3 eV, the lowest energy that is looked at, so no onset is given. A clear window, in which it stays under 1 just above the plasmon, is looked for only where the plasmon lies under 5 eV.", "The absorption of a small sphere of it in water has no strong, clear peak between 0.5 and 5 eV, but rises to 30 μm² per μm³ by 5 eV. The sphere's plasmon needs ε₁ near −3.5 and a small ε₂.", "From 4.36 eV to 4.47 eV, ε₁ is negative for one polarisation and positive for another, and that is the widest of several such stretches. But to count as hyperbolic it has to be larger in size than ε₂ in both, and no such range is 0.05 eV wide. Within that stretch it comes nearest at 4.44 eV, where ε is −0.40 + 18i across c and 0.54 + 19i along c."]}, "run_times": {"this_property": ["r²SCAN single point with independent-particle optics (16 atoms, 200 k-points, 100-point k-mesh for the optics, 269 bands, k·p interpolation between the k-points): 5.4 min on 4 vCPUs (Intel Xeon)."]}}